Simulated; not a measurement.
{"pair": "Co–Re", "atomic_numbers": [27, 75], "series": ["Short-range repulsion between Co and another atom", "Short-range repulsion between Re and another atom"], "about": "The energy of two neutral atoms as they're pushed together, over that of the separate atoms in the same method. It sets how an ion scatters and slows in plasma etching, sputtering and implantation. Each value is that of the lowest electronic state found with the nuclei at rest. A real collision can be too fast to stay in that state, and can eject electrons, and in a solid the neighbours change the last few eV.", "method": "All-electron calculations in PySCF, spin-unrestricted, with scalar relativity (spin-free X2C), Gaussian nuclei, density fitting and no spin–orbit coupling. The basis is Dyall's uncontracted all-electron triple-zeta one, to which we added even-tempered diffuse functions, and d and f functions in its gaps. It has no counterpoise correction. Of the functionals, r²SCAN is the main one, and only ωB97M-V has a term for dispersion.", "search": "At each distance r²SCAN searched the spins and the numbers of filled σ, π, δ and φ orbitals, in the like double-zeta basis, with real orbitals and the symmetry C2v. It moved one electron at a time, tried the neighbouring distances' configurations and orbitals, and tried opposite spins on the two atoms. The other methods ranked up to twelve of its configurations within 2 eV of its lowest, in that basis. Its own lowest few and each of theirs were then run in the triple-zeta basis, where each method gives its lowest. They all start from r²SCAN's orbitals, so they can miss a state that it puts higher or lacks, as where Hartree–Fock would part the two spins further, or slide into another of the same symmetry. No solution's stability was tested, so one may be a saddle point, and too high. For each free atom, up to eight within 2 eV were run in every method. A d-block atom was also run from every high-spin filling of its s and d orbitals, and of their hybrids. Under about 100 eV, Hartree–Fock then made a like search of its own for the pair, and gives the lower of its two results. MP2 and CCSD(T) weren't run on that search's states.", "correlated_methods": "CCSD(T) is unrestricted MP2 in the triple-zeta basis, plus the difference between CCSD(T) and MP2 in the double-zeta one, without its highest empty orbitals. For the pair it's the lowest over the configurations that are lowest in r²SCAN, ωB97M-V or MP2. A run with an amplitude over 0.6 has broken down, and isn't counted, for the pair or for an atom. CCSD(T) also needs the same Hartree–Fock determinant in both bases. So under 100 eV it isn't given where a jump in the difference between their MP2 correlation energies suggests otherwise, as at about 0.2% of points. MP2 and CCSD(T) correlate the outer 16 of the 102 electrons, and are given only at distances where a gap still lies between those and the rest. In MP2 tests of four heavy pairs that freeze shallow shells, that raised the repulsion by up to 4% at 20 to 110 eV, and by up to 16% at a few eV.", "formulas": "ZBL, Kr–C and Molière aren't calculations of this pair. They're the general screened Coulomb formulas that simulators of sputtering and implantation use, with the last two on Firsov's screening length, as in SDTrimSP's manual (Mutzke et al., report IPP 2019-02).", "numerical_checks": "A sample of 89 pairs was searched again, about twice as widely. Atoms with open d shells are the hardest to search, and there is one such atom in 39 of those pairs, and two in 14. Of the sample's 1845 distances, the second search was over 0.05 eV lower at 5 (at worst by 0.08 eV, for Mg–La at 2.2 Å, or 4% of its energy of 2.11 eV), and the first at 4 (at worst by 0.12 eV, for Br–Zr at 2 Å, or 7.1% of its energy of -1.67 eV). At 24 test geometries of 12 pairs, a much finer grid, exact integrals on the same density, and dropping fewer nearly dependent functions each moved r²SCAN's repulsion by at most 0.004 eV, and at most 0.7%.", "lab_check": "This sort of pair hasn't been checked against measurements, which we have only for pairs of noble gases. Pairs of noble gases missed our check against 26 curves of 14 pairs, which were fitted to the scattering of fast beams between 1954 and 1974, and mostly come from one review (Leonas, Sov. Phys. Usp. 15, 266 (1973)). At the middles of those curves, from 0.4 to 78 eV, r²SCAN's closest approach is off by a mean 5.4% (the mark was 5%, the signed mean is +3.7% and the worst 13%), CCSD(T)'s by 5.4% and the ZBL formula's by 9.7%. In its changes between pairs, of a mean 0.61 Å, r²SCAN is off by 21% (the mark was a third), with the right sign in 219 of the 222 over 0.1 Å.", "doubts": ["CCSD(T) puts the free Co atom's configuration that is lowest in r²SCAN 0.7 eV over another. So the two methods' curves end in unlike atoms, and r²SCAN's last few eV are less sure, as are the formulas' errors against them.", "All the methods lack spin–orbit coupling, which is strong in Re. In rough tests of six pairs with W, Pt, Pb or Bi (smeared r²SCAN without spin, in the double-zeta basis), it raised the repulsion by 8 to 48% at 2 to 5 eV, and moved it by up to 5% near 35 eV, and by at most 0.6% over 200 eV. So the last few eV are probably too low, and the free atom's spin needn't be the real one's.", "Some of these results are doubtful; see the notes after them."], "free_atoms_in_r²SCAN": {"Co": {"spin": 3, "highest_filled_level_eV": -4.22}, "Re": {"spin": 5, "highest_filled_level_eV": -4.91}}, "energies_eV": [{"distance_Å": 0.3, "r²SCAN": 11009.0, "LDA": 10987.3, "PBE0": 11003.6, "ωB97M-V": 11008.7, "Hartree–Fock": 11014.6, "MP2": 11010.1, "CCSD(T)": 11010.9, "ZBL": 11977.1, "Kr–C": 11055.1, "Molière": 11866.2}, {"distance_Å": 0.35, "r²SCAN": 7266.2, "LDA": 7248.5, "PBE0": 7262.3, "ωB97M-V": 7266.5, "Hartree–Fock": 7272.3, "MP2": 7267.7, "CCSD(T)": 7268.5, "ZBL": 7997.2, "Kr–C": 7345.2, "Molière": 8263.2}, {"distance_Å": 0.4, "r²SCAN": 4898.7, "LDA": 4885.1, "PBE0": 4895.9, "ωB97M-V": 4899.2, "Hartree–Fock": 4902.4, "ZBL": 5528.4, "Kr–C": 5041.8, "Molière": 5930.4}, {"distance_Å": 0.45, "r²SCAN": 3413.0, "LDA": 3401.7, "PBE0": 3411.1, "ωB97M-V": 3414.0, "Hartree–Fock": 3417.4, "ZBL": 3929.1, "Kr–C": 3553.0, "Molière": 4348.3}, {"distance_Å": 0.5, "r²SCAN": 2444.7, "LDA": 2435.3, "PBE0": 2443.4, "ωB97M-V": 2446.2, "Hartree–Fock": 2449.6, "ZBL": 2856.0, "Kr–C": 2559.0, "Molière": 3238.8}, {"distance_Å": 0.6, "r²SCAN": 1310.4, "LDA": 1303.6, "PBE0": 1310.3, "ωB97M-V": 1312.7, "Hartree–Fock": 1316.9, "ZBL": 1590.2, "Kr–C": 1398.5, "Molière": 1857.7}, {"distance_Å": 0.7, "r²SCAN": 708.7, "LDA": 703.5, "PBE0": 708.7, "ωB97M-V": 710.5, "Hartree–Fock": 713.9, "ZBL": 933.2, "Kr–C": 805.9, "Molière": 1099.0}, {"distance_Å": 0.8, "r²SCAN": 393.4, "LDA": 389.4, "PBE0": 393.7, "ωB97M-V": 395.1, "Hartree–Fock": 398.6, "ZBL": 569.5, "Kr–C": 482.7, "Molière": 664.3}, {"distance_Å": 0.9, "r²SCAN": 225.6, "LDA": 222.1, "PBE0": 226.1, "ωB97M-V": 227.3, "Hartree–Fock": 231.5, "ZBL": 358.4, "Kr–C": 297.4, "Molière": 408.1}, {"distance_Å": 1.0, "r²SCAN": 131.9, "LDA": 128.6, "PBE0": 132.6, "ωB97M-V": 133.6, "Hartree–Fock": 138.9, "MP2": 133.1, "CCSD(T)": 134.8, "ZBL": 231.5, "Kr–C": 187.0, "Molière": 253.8}, {"distance_Å": 1.1, "r²SCAN": 77.4, "LDA": 74.1, "PBE0": 78.23, "ωB97M-V": 79.12, "Hartree–Fock": 85.64, "MP2": 77.43, "CCSD(T)": 80.03, "ZBL": 152.8, "Kr–C": 119.5, "Molière": 159.5}, {"distance_Å": 1.2, "r²SCAN": 44.78, "LDA": 41.42, "PBE0": 45.65, "ωB97M-V": 46.46, "Hartree–Fock": 54.23, "MP2": 43.97, "CCSD(T)": 47.09, "ZBL": 102.9, "Kr–C": 77.26, "Molière": 101.0}, {"distance_Å": 1.3, "r²SCAN": 25.3, "LDA": 22.01, "PBE0": 26.35, "ωB97M-V": 27.13, "Hartree–Fock": 35.66, "MP2": 23.73, "CCSD(T)": 27.42, "ZBL": 70.61, "Kr–C": 50.42, "Molière": 64.46}, {"distance_Å": 1.4, "r²SCAN": 13.88, "LDA": 10.65, "PBE0": 15.09, "ωB97M-V": 15.87, "Hartree–Fock": 24.94, "MP2": 11.8, "CCSD(T)": 15.88, "ZBL": 49.24, "Kr–C": 33.15, "Molière": 41.37}, {"distance_Å": 1.5, "r²SCAN": 7.234, "LDA": 4.102, "PBE0": 8.624, "ωB97M-V": 9.423, "Hartree–Fock": 18.69, "MP2": 4.647, "CCSD(T)": 9.31, "ZBL": 34.86, "Kr–C": 21.93, "Molière": 26.68}, {"distance_Å": 1.6, "r²SCAN": 3.165, "LDA": 0.276, "PBE0": 4.829, "ωB97M-V": 5.778, "Hartree–Fock": 13.65, "MP2": 1.0, "CCSD(T)": 5.302, "ZBL": 25.02, "Kr–C": 14.59, "Molière": 17.29}, {"distance_Å": 1.8, "r²SCAN": -0.415, "LDA": -3.163, "PBE0": 1.069, "ωB97M-V": 1.987, "Hartree–Fock": 7.66, "MP2": -0.652, "CCSD(T)": 1.728, "ZBL": 13.35, "Kr–C": 6.53, "Molière": 7.341}, {"distance_Å": 2.0, "r²SCAN": -1.893, "LDA": -3.752, "PBE0": -0.685, "ωB97M-V": 0.206, "Hartree–Fock": 4.107, "MP2": 1.006, "CCSD(T)": -0.116, "ZBL": 7.411, "Kr–C": 2.962, "Molière": 3.156}], "closest_approach": {"about": "The turning point of a head-on collision with that energy in the centre-of-mass frame, by interpolating each method's energies.", "values": [{"energy_eV": 1, "distance_Å": {"r²SCAN": 1.697, "LDA": 1.576, "PBE0": 1.805, "ωB97M-V": 1.877, "CCSD(T)": 1.85, "ZBL": 2.755, "Kr–C": 2.279, "Molière": 2.276}, "formulas'_errors_in_%_of_r²SCAN's_distance": {"ZBL": 62.4, "Kr–C": 34.3, "Molière": 34.2}, "of_the_methods_but_Hartree–Fock": {"spread_in_%_of_r²SCAN's_distance": 17.8, "against_ZBL": "all stop the atoms closer together"}}, {"energy_eV": 3, "distance_Å": {"r²SCAN": 1.606, "LDA": 1.524, "PBE0": 1.677, "ωB97M-V": 1.733, "MP2": 1.534, "CCSD(T)": 1.715, "ZBL": 2.328, "Kr–C": 1.997, "Molière": 2.012}, "formulas'_errors_in_%_of_r²SCAN's_distance": {"ZBL": 45.0, "Kr–C": 24.3, "Molière": 25.3}, "of_the_methods_but_Hartree–Fock": {"spread_in_%_of_r²SCAN's_distance": 13.1, "against_ZBL": "all stop the atoms closer together"}}, {"energy_eV": 10, "distance_Å": {"r²SCAN": 1.452, "LDA": 1.408, "PBE0": 1.474, "ωB97M-V": 1.488, "Hartree–Fock": 1.707, "MP2": 1.42, "CCSD(T)": 1.487, "ZBL": 1.897, "Kr–C": 1.693, "Molière": 1.727}, "formulas'_errors_in_%_of_r²SCAN's_distance": {"ZBL": 30.6, "Kr–C": 16.6, "Molière": 19.0}, "of_the_methods_but_Hartree–Fock": {"spread_in_%_of_r²SCAN's_distance": 5.5, "against_ZBL": "all stop the atoms closer together"}}, {"energy_eV": 30, "distance_Å": {"r²SCAN": 1.271, "LDA": 1.252, "PBE0": 1.276, "ωB97M-V": 1.281, "Hartree–Fock": 1.346, "MP2": 1.263, "CCSD(T)": 1.283, "ZBL": 1.545, "Kr–C": 1.424, "Molière": 1.473}, "formulas'_errors_in_%_of_r²SCAN's_distance": {"ZBL": 21.6, "Kr–C": 12.1, "Molière": 15.9}, "of_the_methods_but_Hartree–Fock": {"spread_in_%_of_r²SCAN's_distance": 2.5, "against_ZBL": "all stop the atoms closer together"}}, {"energy_eV": 100, "distance_Å": {"r²SCAN": 1.052, "LDA": 1.046, "PBE0": 1.054, "ωB97M-V": 1.055, "Hartree–Fock": 1.067, "MP2": 1.054, "CCSD(T)": 1.058, "ZBL": 1.208, "Kr–C": 1.141, "Molière": 1.202}, "formulas'_errors_in_%_of_r²SCAN's_distance": {"ZBL": 14.8, "Kr–C": 8.4, "Molière": 14.3}, "of_the_methods_but_Hartree–Fock": {"spread_in_%_of_r²SCAN's_distance": 1.2, "against_ZBL": "all stop the atoms closer together"}}, {"energy_eV": 300, "distance_Å": {"r²SCAN": 0.848, "LDA": 0.846, "PBE0": 0.848, "ωB97M-V": 0.849, "Hartree–Fock": 0.852, "ZBL": 0.94, "Kr–C": 0.898, "Molière": 0.965}, "formulas'_errors_in_%_of_r²SCAN's_distance": {"ZBL": 10.8, "Kr–C": 5.9, "Molière": 13.7}, "of_the_methods_but_Hartree–Fock": {"spread_in_%_of_r²SCAN's_distance": 0.4, "against_ZBL": "all stop the atoms closer together"}}, {"energy_eV": 1000, "distance_Å": {"r²SCAN": 0.644, "LDA": 0.643, "PBE0": 0.644, "ωB97M-V": 0.644, "Hartree–Fock": 0.645, "ZBL": 0.687, "Kr–C": 0.66, "Molière": 0.718}, "formulas'_errors_in_%_of_r²SCAN's_distance": {"ZBL": 6.7, "Kr–C": 2.5, "Molière": 11.6}, "of_the_methods_but_Hartree–Fock": {"spread_in_%_of_r²SCAN's_distance": 0.2, "against_ZBL": "all stop the atoms closer together"}}, {"energy_eV": 3000, "distance_Å": {"r²SCAN": 0.469, "LDA": 0.4685, "PBE0": 0.4689, "ωB97M-V": 0.469, "Hartree–Fock": 0.4692, "ZBL": 0.4921, "Kr–C": 0.4754, "Molière": 0.513}, "formulas'_errors_in_%_of_r²SCAN's_distance": {"ZBL": 4.9, "Kr–C": 1.4, "Molière": 9.5}, "of_the_methods_but_Hartree–Fock": {"spread_in_%_of_r²SCAN's_distance": 0.1, "against_ZBL": "all stop the atoms closer together"}}]}, "momentum_transfer_cross_section": {"about": "The classical scattering integral of 1 − cos θ over the impact area, at that energy in the centre-of-mass frame, by our own quadrature. A calculated curve counts only where it's positive, so the pair's attraction is left out. The nuclear stopping is the energy that the moving atom loses to one at rest, integrated over the impact area, and so is that area times half its loss in a head-on collision. It's for the elements' mean masses, and leaves out electronic stopping.", "values": [{"energy_eV": 100, "area_Å²": {"r²SCAN": 3.93, "LDA": 3.88, "PBE0": 3.93, "ωB97M-V": 3.94, "CCSD(T)": 3.96, "ZBL": 5.3, "Kr–C": 4.68, "Molière": 5.13}, "formulas'_errors_in_%_of_r²SCAN's_area": {"ZBL": 34.9, "Kr–C": 19.0, "Molière": 30.4}, "nuclear_stopping": {"Co on Re": {"energy_in_the_laboratory_eV": 132, "eV_Å²": {"r²SCAN": 189.0, "ZBL": 255.0}}, "Re on Co": {"energy_in_the_laboratory_eV": 416, "eV_Å²": {"r²SCAN": 597.0, "ZBL": 806.0}}}}, {"energy_eV": 300, "area_Å²": {"r²SCAN": 2.63, "LDA": 2.61, "PBE0": 2.62, "ωB97M-V": 2.63, "ZBL": 3.28, "Kr–C": 2.98, "Molière": 3.39}, "formulas'_errors_in_%_of_r²SCAN's_area": {"ZBL": 25.0, "Kr–C": 13.6, "Molière": 29.2}, "nuclear_stopping": {"Co on Re": {"energy_in_the_laboratory_eV": 395, "eV_Å²": {"r²SCAN": 379.0, "ZBL": 474.0}}, "Re on Co": {"energy_in_the_laboratory_eV": 1248, "eV_Å²": {"r²SCAN": 1200.0, "ZBL": 1500.0}}}}, {"energy_eV": 1000, "area_Å²": {"r²SCAN": 1.55, "LDA": 1.55, "PBE0": 1.55, "ωB97M-V": 1.55, "ZBL": 1.81, "Kr–C": 1.67, "Molière": 1.97}, "formulas'_errors_in_%_of_r²SCAN's_area": {"ZBL": 16.6, "Kr–C": 7.6, "Molière": 26.7}, "nuclear_stopping": {"Co on Re": {"energy_in_the_laboratory_eV": 1316, "eV_Å²": {"r²SCAN": 747.0, "ZBL": 871.0}}, "Re on Co": {"energy_in_the_laboratory_eV": 4160, "eV_Å²": {"r²SCAN": 2360.0, "ZBL": 2750.0}}}}, {"energy_eV": 3000, "area_Å²": {"r²SCAN": 0.874, "LDA": 0.873, "PBE0": 0.874, "ωB97M-V": 0.874, "ZBL": 0.969, "Kr–C": 0.901, "Molière": 1.07}, "formulas'_errors_in_%_of_r²SCAN's_area": {"ZBL": 10.9, "Kr–C": 3.1, "Molière": 22.0}, "nuclear_stopping": {"Co on Re": {"energy_in_the_laboratory_eV": 3949, "eV_Å²": {"r²SCAN": 1260.0, "ZBL": 1400.0}}, "Re on Co": {"energy_in_the_laboratory_eV": 12479, "eV_Å²": {"r²SCAN": 3980.0, "ZBL": 4420.0}}}}]}, "electronic_states": {"about": "In r²SCAN. The screening is the energy as a share of the bare nuclei's repulsion. The spin is the excess of electrons with one spin over those with the other, or 2S. Where S² is well over S(S + 1), the determinant mixes several spin states, and its spin needn't be the true ground state's. Other methods' spins are given where their lowest configuration's differs. A dipole is positive if the second atom's end is. The next configuration's energy is over the lowest's, and is given only where one that was run lies within 1 eV. It has to differ in its numbers of σ, π, δ or φ electrons, or of doubly filled orbitals.", "values": [{"distance_Å": 0.3, "screening": 0.113, "electrons": "36 σ, 42 π, 20 δ, 4 φ", "spin": 2, "S²": 2.01, "highest_filled_level_eV": -5.86, "dipole_D": -1.02, "next_configuration_eV": 0.01, "starts_tried": 12}, {"distance_Å": 0.35, "screening": 0.0872, "electrons": "36 σ, 42 π, 20 δ, 4 φ", "spin": 2, "S²": 2.01, "highest_filled_level_eV": -6.09, "dipole_D": -1.14, "next_configuration_eV": 0.14, "starts_tried": 12}, {"distance_Å": 0.4, "screening": 0.0672, "electrons": "36 σ, 42 π, 20 δ, 4 φ", "spin": 2, "S²": 2.01, "highest_filled_level_eV": -5.72, "dipole_D": -0.67, "starts_tried": 23}, {"distance_Å": 0.45, "screening": 0.0527, "electrons": "36 σ, 42 π, 20 δ, 4 φ", "spin": 2, "S²": 2.01, "highest_filled_level_eV": -4.88, "dipole_D": -0.39, "next_configuration_eV": 0.76, "starts_tried": 23}, {"distance_Å": 0.5, "screening": 0.0419, "electrons": "36 σ, 42 π, 20 δ, 4 φ", "spin": 2, "S²": 2.03, "highest_filled_level_eV": -4.59, "dipole_D": -0.26, "next_configuration_eV": 0.44, "starts_tried": 24}, {"distance_Å": 0.6, "screening": 0.027, "electrons": "37 σ, 42 π, 19 δ, 4 φ", "spin": 4, "S²": 6.01, "highest_filled_level_eV": -4.11, "dipole_D": 5.3, "spin_in_other_methods": {"LDA": 2}, "next_configuration_eV": 0.56, "starts_tried": 17}, {"distance_Å": 0.7, "screening": 0.017, "electrons": "38 σ, 42 π, 18 δ, 4 φ", "spin": 4, "S²": 6.03, "highest_filled_level_eV": -5.01, "dipole_D": 0.98, "next_configuration_eV": 0.8, "starts_tried": 25}, {"distance_Å": 0.8, "screening": 0.0108, "electrons": "38 σ, 42 π, 18 δ, 4 φ", "spin": 4, "S²": 6.02, "highest_filled_level_eV": -4.72, "dipole_D": 0.96, "next_configuration_eV": 0.91, "starts_tried": 25}, {"distance_Å": 0.9, "screening": 0.00696, "electrons": "38 σ, 42 π, 18 δ, 4 φ", "spin": 4, "S²": 6.04, "highest_filled_level_eV": -4.61, "dipole_D": 0.9, "next_configuration_eV": 0.73, "starts_tried": 23}, {"distance_Å": 1.0, "screening": 0.00452, "electrons": "38 σ, 42 π, 18 δ, 4 φ", "spin": 4, "S²": 6.08, "highest_filled_level_eV": -4.51, "dipole_D": 0.82, "next_configuration_eV": 0.43, "starts_tried": 24}, {"distance_Å": 1.1, "screening": 0.00292, "electrons": "38 σ, 42 π, 18 δ, 4 φ", "spin": 4, "S²": 6.1, "highest_filled_level_eV": -4.34, "dipole_D": 0.9, "spin_in_other_methods": {"LDA": 2}, "next_configuration_eV": 0.09, "starts_tried": 30}, {"distance_Å": 1.2, "screening": 0.00184, "electrons": "39 σ, 40 π, 19 δ, 4 φ", "spin": 2, "S²": 2.01, "highest_filled_level_eV": -3.91, "dipole_D": 0.01, "spin_in_other_methods": {"Hartree–Fock": 0, "MP2": 4}, "next_configuration_eV": 0.15, "starts_tried": 47}, {"distance_Å": 1.3, "screening": 0.00113, "electrons": "39 σ, 40 π, 19 δ, 4 φ", "spin": 2, "S²": 2.01, "highest_filled_level_eV": -3.96, "dipole_D": 0.12, "next_configuration_eV": 0.32, "starts_tried": 47}, {"distance_Å": 1.4, "screening": 0.000667, "electrons": "39 σ, 40 π, 19 δ, 4 φ", "spin": 2, "S²": 2.01, "highest_filled_level_eV": -4.01, "dipole_D": 0.26, "next_configuration_eV": 0.26, "starts_tried": 47}, {"distance_Å": 1.5, "screening": 0.000372, "electrons": "39 σ, 41 π, 18 δ, 4 φ", "spin": 4, "S²": 6.04, "highest_filled_level_eV": -4.09, "dipole_D": 1.03, "spin_in_other_methods": {"LDA": 2, "PBE0": 2, "ωB97M-V": 2, "Hartree–Fock": 2, "MP2": 0, "CCSD(T)": 2}, "next_configuration_eV": 0.04, "starts_tried": 49}, {"distance_Å": 1.6, "screening": 0.000174, "electrons": "39 σ, 41 π, 18 δ, 4 φ", "spin": 4, "S²": 6.04, "highest_filled_level_eV": -4.15, "dipole_D": 0.84, "spin_in_other_methods": {"Hartree–Fock": 6, "MP2": 2}, "next_configuration_eV": 0.35, "starts_tried": 42}, {"distance_Å": 1.8, "screening": -2.56e-05, "electrons": "39 σ, 41 π, 18 δ, 4 φ", "spin": 4, "S²": 6.04, "highest_filled_level_eV": -4.23, "dipole_D": 0.39, "spin_in_other_methods": {"PBE0": 6, "ωB97M-V": 6, "MP2": 2, "CCSD(T)": 6}, "next_configuration_eV": 0.21, "starts_tried": 48}, {"distance_Å": 2.0, "screening": -0.00013, "electrons": "39 σ, 42 π, 17 δ, 4 φ", "spin": 6, "S²": 12.07, "highest_filled_level_eV": -4.64, "dipole_D": 0.05, "spin_in_other_methods": {"LDA": 4, "Hartree–Fock": 8, "MP2": 8}, "next_configuration_eV": 0.75, "starts_tried": 46}]}, "convergence_with_the_basis": [{"distance_Å": 0.45, "r²SCAN_eV": {"double_zeta": 3456.3, "triple_zeta": 3413.0, "quadruple_zeta": 3409.1}, "triple_over_quadruple_in_%": 0.1}, {"distance_Å": 0.9, "r²SCAN_eV": {"double_zeta": 230.2, "triple_zeta": 225.6, "quadruple_zeta": 224.8}, "triple_over_quadruple_in_%": 0.4}, {"distance_Å": 1.3, "r²SCAN_eV": {"double_zeta": 26.04, "triple_zeta": 25.3, "quadruple_zeta": 25.03}, "triple_over_quadruple_in_%": 1.1}, {"distance_Å": 1.6, "r²SCAN_eV": {"double_zeta": 3.413, "triple_zeta": 3.165, "quadruple_zeta": 3.128}, "triple_over_quadruple_in_%": 1.2}], "against_VASP": {"about": "How close VASP's PAW files can come. These are other runs than those above: r²SCAN without spin and with Fermi smearing of 0.3 eV, for the pair and its atoms, so that both codes treat spin and occupations alike. The values are free energies. VASP had its PBE-made files, a cubic box of 11 Å and the stated cutoff. Its error is against PySCF with all electrons, and includes those of its frozen cores, its overlapping spheres, its cutoff and its box, and that of PySCF's basis. The box's reached 3.5% in tests with Cs, at 3 eV. VASP's error is given as a percentage only where the all-electron repulsion is over 3 eV. A null is a run that didn't converge or finish, as VASP's may not where its spheres overlap far.", "values": [{"distance_Å": 1.0, "all_electrons_eV": 127.4, "VASP_eV": {"Co and Re at 400 eV": 53.65, "Co_pv and Re_pv at 400 eV": 188.0, "Co_sv_GW and Re_sv_GW at 900 eV": 156.2}, "error_in_%": {"Co and Re at 400 eV": -57.9, "Co_pv and Re_pv at 400 eV": 47.5, "Co_sv_GW and Re_sv_GW at 900 eV": 22.6}}, {"distance_Å": 1.1, "all_electrons_eV": 72.54, "VASP_eV": {"Co and Re at 400 eV": 30.45, "Co_pv and Re_pv at 400 eV": 110.3, "Co_sv_GW and Re_sv_GW at 900 eV": 86.18}, "error_in_%": {"Co and Re at 400 eV": -58.0, "Co_pv and Re_pv at 400 eV": 52.1, "Co_sv_GW and Re_sv_GW at 900 eV": 18.8}}, {"distance_Å": 1.2, "all_electrons_eV": 39.87, "VASP_eV": {"Co and Re at 400 eV": 16.5, "Co_pv and Re_pv at 400 eV": 62.65, "Co_sv_GW and Re_sv_GW at 900 eV": 45.55}, "error_in_%": {"Co and Re at 400 eV": -58.6, "Co_pv and Re_pv at 400 eV": 57.1, "Co_sv_GW and Re_sv_GW at 900 eV": 14.2}}, {"distance_Å": 1.3, "all_electrons_eV": 20.47, "VASP_eV": {"Co and Re at 400 eV": 8.471, "Co_pv and Re_pv at 400 eV": 33.74, "Co_sv_GW and Re_sv_GW at 900 eV": 22.62}, "error_in_%": {"Co and Re at 400 eV": -58.6, "Co_pv and Re_pv at 400 eV": 64.8, "Co_sv_GW and Re_sv_GW at 900 eV": 10.5}}, {"distance_Å": 1.4, "all_electrons_eV": 9.079, "VASP_eV": {"Co and Re at 400 eV": 3.487, "Co_pv and Re_pv at 400 eV": 16.49, "Co_sv_GW and Re_sv_GW at 900 eV": 9.91}, "error_in_%": {"Co and Re at 400 eV": -61.6, "Co_pv and Re_pv at 400 eV": 81.6, "Co_sv_GW and Re_sv_GW at 900 eV": 9.1}}, {"distance_Å": 1.5, "all_electrons_eV": 2.473, "VASP_eV": {"Co and Re at 400 eV": 0.007, "Co_pv and Re_pv at 400 eV": 6.47, "Co_sv_GW and Re_sv_GW at 900 eV": 2.85}}, {"distance_Å": 1.6, "all_electrons_eV": -1.318, "VASP_eV": {"Co and Re at 400 eV": -2.387, "Co_pv and Re_pv at 400 eV": 0.809, "Co_sv_GW and Re_sv_GW at 900 eV": -1.11}}, {"distance_Å": 1.8, "all_electrons_eV": -4.559, "VASP_eV": {"Co and Re at 400 eV": -4.753, "Co_pv and Re_pv at 400 eV": -3.927, "Co_sv_GW and Re_sv_GW at 900 eV": -4.476}}, {"distance_Å": 2.0, "all_electrons_eV": -5.14, "VASP_eV": {"Co and Re at 400 eV": -5.147, "Co_pv and Re_pv at 400 eV": -4.94, "Co_sv_GW and Re_sv_GW at 900 eV": -5.099}}, {"distance_Å": 2.2, "all_electrons_eV": null, "VASP_eV": {"Co and Re at 400 eV": -4.67, "Co_pv and Re_pv at 400 eV": -4.627, "Co_sv_GW and Re_sv_GW at 900 eV": -4.673}}]}, "notes_on_the_results": {"doubts": ["At 1.6, 2 Å a coupled-cluster amplitude is over 0.25, so one determinant describes the pair poorly, and MP2 and CCSD(T) are less sure there.", "At 1.3, 1.4, 1.5, 1.6, 1.8 Å MP2 is over 1.5 eV and over 10% from CCSD(T), so its second order isn't enough there."]}, "run_times": ["a free atom's levels in PySCF, in r²SCAN and then Hartree–Fock, to choose its frozen core, 2 runs (1 atoms): 7 to 19 s each on 16 vCPUs (AMD EPYC).", "all-electron runs of a free atom in PySCF: a search of its configurations in r²SCAN, and then LDA, PBE0, ωB97M-V, Hartree–Fock, MP2 and CCSD(T), 2 runs (1 atoms): 96 to 161 s each on 16 vCPUs (AMD EPYC, Intel Xeon).", "all-electron runs of the pair at each distance in PySCF: a search of its configurations in r²SCAN, and then LDA, PBE0, ωB97M-V, Hartree–Fock, MP2 and CCSD(T) (2 atoms): 10,606 s on 32 vCPUs (AMD EPYC).", "a search of the pair's configurations, in all-electron Hartree–Fock in PySCF (2 atoms): 4,466 s on 32 vCPUs (AMD EPYC).", "all-electron runs of a free atom in PySCF, from each high-spin filling of its s and d orbitals: r²SCAN, LDA, PBE0, ωB97M-V, Hartree–Fock, MP2 and CCSD(T), 2 runs (1 atoms): 125 to 150 s each on 16 vCPUs (AMD EPYC).", "all-electron r²SCAN single points without spin in PySCF, of the pair and its atoms (2 atoms): 310 s on 16 vCPUs (AMD EPYC)."]}